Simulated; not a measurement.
{"formula": "SrPtTeO6", "space_group": "P312", "property": "Pockels effect", "method": {"name": "r²SCAN perturbation theory for χ⁽²⁾, the Raman tensors, the Born charges and the vibrations at Γ, in a clamped cell at 0 K and at low optical frequency", "program": "The DFT code, with our own scripts for combining those by Veithen, Gonze and Ghosez's formula", "known_error": "In our tests on ten bulk crystals with gaps over 1.5 eV in r²SCAN, a main entry was typically 16% from the measured one and 0.6 to 1.3 times it, but three or four times off against films of AlN and GaN, and other entries were rougher."}, "notes": ["r is in Voigt's notation, with x along a and z along c. Symmetry gives the entries that aren't listed, and all change sign in the inverted crystal.", "Each largest value is over all polarisations of the light and directions of the field. The field's sense, which isn't given, is the one that makes r positive, and its parts' signs follow that.", "A field E changes the refractive index n by −n³rE/2.", "The values leave out spin–orbit coupling.", "The remaining notes are on the crystal's structure and ground state.", "In our tests on compounds of Rh, Ir, Pd, Pt or Au with oxygen or a halogen, the gap in r²SCAN was typically 30 to 50% narrower than HSE06's, which may itself be too wide."], "values": {"largest_r_pm_per_V": 0.46, "largest_n3r_pm_per_V": 4.4, "largest_n3r_over_the_permittivity_along_the_field_pm_per_V": 0.45, "of_the_largest_r": {"light_polarised": "at θ = 81° from z and φ = 0° from x", "field": "at θ = 90° from z and φ = 90° from x", "electrons_part_pm_per_V": 0.44, "ions_part_pm_per_V": 0.02, "clamped_permittivity_along_the_field": 9.7, "vibrations_that_give_most": [{"frequency_cm-1": 505, "part_pm_per_V": 0.26, "kinetic_energy": "89% on O"}, {"frequency_cm-1": 322, "part_pm_per_V": -0.23, "kinetic_energy": "91% on O"}, {"frequency_cm-1": 126, "part_pm_per_V": -0.21, "kinetic_energy": "82% on Sr"}]}, "r_pm_per_V": {"r22": -0.44, "r41": -0.07}, "electrons_parts_pm_per_V": {"r22": -0.45, "r41": 0.0}, "ions_parts_pm_per_V": {"r22": 0.0, "r41": -0.07}, "refractive_indices_for_light_polarised": {"across c": 2.137, "along c": 1.744}}, "structure": {"cell": {"a": 5.232, "c": 5.404}, "sites": [["Sr", "1a", 0, 0, 0], ["Pt", "1d", "1/3", "2/3", 0.5], ["Te", "1f", "2/3", "1/3", 0.5], ["O", "6l", 0.3734, 0.01, 0.6998]], "relaxed_in": "r²SCAN", "starting_structure": "a calculated one, made by putting other elements into a structure from the Materials Project or the Crystallography Open Database and relaxing it with the learned potential PET-OMat"}, "ground_state": {"method": "r²SCAN", "program": "dft", "energy_above_hull_meV_per_atom": 0, "magnetic_order": "none"}, "notes_on_the_results": {"notes": ["The electrons' response keeps r²SCAN's own gap, which is about 2.8 eV on its k-mesh, though a mesh can miss the band edges. The cell is clamped, as above its acoustic resonances, so the part that a piezoelectric strain adds is left out.", "The product n³r is largest for about the same light and field as r.", "The ratio of n³r to the clamped permittivity along the field is largest for about the same light and field as r."]}, "run_times": {"this_property": ["r²SCAN DFPT Raman tensors and χ⁽²⁾ with their ground state (9 atoms, 5×5×5 k-mesh, further k-points of its own for the field's response): 21 s on 16 vCPUs (AMD EPYC).", "r²SCAN DFPT Γ-point phonons, permittivity and Born charges with their ground state (9 atoms, 5×5×5 k-mesh, further k-points of its own for the field's response): 22 s on 16 vCPUs (AMD EPYC).", "Together these used 11 vCPU-minutes."]}}